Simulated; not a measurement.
{"formula": "LaIr2", "space_group": "Fd-3m", "property": "relaxed structure and ground state", "method": {"name": "revPBE+D3", "program": "dft", "in_general": "The crystal is relaxed with density functional theory in a plane-wave PAW code, using revPBE+D3, with spin. That is revPBE, a GGA functional, with the D3(BJ) correction for dispersion forces. DFT starts from a learned potential's guess (PET-MAD or PET-OMat) where that lies near the starting structure, and from the starting structure too where the guess goes far. A few collinear magnetic orders are tried wherever a moment survives, and the relaxation keeps the starting symmetry unless such an order lowers it. All this is at 0 K, for perfectly ordered crystals, without zero-point energy, spin–orbit coupling or a Hubbard U."}, "values": {"volume_Å3_per_atom": 18.5, "density_g_per_cm3": 15.66, "formation_energy_eV_per_atom": -0.678, "band_gap_eV": 0.0, "magnetic_order": "none"}, "structure": {"origin_choice": 2, "cell": {"a": 7.628}, "sites": [["La", "8a", 0.125, 0.125, 0.125], ["Ir", "16d", 0.5, 0.5, 0.5]], "relaxed_in": "revPBE+D3", "starting_structure": "a measured one from the Crystallography Open Database", "before_relaxation": {"space_group": "Fd-3m", "origin_choice": 2, "cell": {"a": 7.686}, "sites": [["La", "8a", 0.125, 0.125, 0.125], ["Ir", "16d", 0.5, 0.5, 0.5]]}}, "measured": ["Measured at an unlisted temperature: a = 7.686 Å (Compton and Matthias, Acta Crystallographica 12, 651, 1959; COD 2310884). The relaxed volume is 2.2% smaller."], "notes_on_the_results": {"notes": ["Relaxed LaIr₂: space group Fd-3m, 6 atoms in the primitive cell, 18.50 Å³ per atom, 15.66 g/cm³", "Neighbours: La has 12 Ir at 3.16 Å and 4 La at 3.30 Å. Ir has 6 Ir at 2.70 Å and 6 La at 3.16 Å [icosahedron].", "Formation energy: −0.678 eV per atom, from double hcp La (space group P6_3/mmc) and fcc Ir (space group Fm-3m).", "Magnetism: no moments. No lower state came from starting with parallel spins.", "Band gap (revPBE+D3): none, so it is a metal. The density of states at the Fermi level, averaged over about 0.1 eV, is 0.34 per eV per atom."]}, "run_times": {"this_calculation": ["revPBE+D3 single point, 5 runs (6 atoms): from 6 s (7×7×7 k-mesh, light settings) to 8 s (7×7×7 k-mesh, spin-polarised, light settings) on 4 vCPUs (AMD EPYC), summing to 36 s.", "revPBE+D3 relaxation (6 atoms, 7×7×7 k-mesh, 5 steps): 9 s on 4 vCPUs (AMD EPYC).", "revPBE+D3 single point with band energies (6 atoms, 432 k-points, bands at 72 k-points): 14 s on 4 vCPUs (AMD EPYC).", "s-dftd3, D3 dispersion energies at several volumes (6 atoms): 1 s on 4 vCPUs (AMD EPYC).", "Together these used 4.0 vCPU-minutes."]}}